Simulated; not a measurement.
{"formula": "Zr3CoNiRhAl3", "space_group": "P-6", "property": "magnetic moments under pressure", "method": {"name": "r²SCAN, from cells of slightly less and more volume with the shape and atoms relaxed, at 0 K", "program": "dft", "known_error": "In our tests of r²SCAN on three strongly magnetic metals, the net moment's fall with pressure was within 12% of the measured one in two of them, but three times too small in YFe₂, and in 29 crystals whose d ln m/d ln V was 1 or more, another meta-GGA found no magnetic order in half, and typically differed by a factor of two in the rest."}, "notes": ["The remaining notes are on the crystal's structure and ground state.", "r²SCAN puts the magnetic metals Cr, Fe and Co too low in energy beside many of their compounds, so one that has been made can seem unstable, most of all where that element is among its competing phases.", "r²SCAN can give a metal moments that are too large, or that the real one lacks, and can choose the wrong order."], "caution": "The crystal's structure or ground state is in some doubt; see the notes after the results.", "values": {"log_moment_slope_with_log_volume": 4.29, "hydrostatic_bulk_modulus_GPa": 148}, "structure": {"cell": {"a": 7.037, "c": 3.407}, "sites": [["Zr", "3j", 0.3247, 0.0712, 0], ["Co", "1b", 0, 0, 0.5], ["Ni", "1c", "1/3", "2/3", 0], ["Rh", "1f", "2/3", "1/3", 0.5], ["Al", "3k", 0.0864, 0.6669, 0.5]], "relaxed_in": "r²SCAN", "starting_structure": "a calculated one from the Open Quantum Materials Database"}, "ground_state": {"method": "r²SCAN", "program": "dft", "energy_above_hull_meV_per_atom": 2, "magnetic_order": "ferromagnetic", "kind_of_order_is_decided_in_this_method": false}, "notes_on_the_results": {"notes": ["With 2% less and more volume (steps of 0.02 in ln V), and the shape and atoms relaxed, in the same magnetic order, the pressure changes by +3.07 and −2.83 GPa, which is a bulk modulus of 148 GPa. Each 1% of volume changes a by 0.33% and c by 0.34%.", "The integral of the spin density's size, which is 0.16 μB per atom, changes by −8.74% when squeezed and by +8.41% when stretched, so d ln m/d ln V is 4.29. The net moment changes by −0.039 and +0.037 μB per formula unit.", "The remaining notes are on the crystal's structure and ground state.", "The magnetic order is undecided, since the lowest states are too close to rank with confidence."]}, "run_times": {"this_property": ["r²SCAN relaxation in a fixed cell, 7 runs (9 atoms, 735 k-points, spin-polarised): from 18 s (2 steps) to 33 s (3 steps) on 16 vCPUs (AMD EPYC), summing to 3.1 min."]}}